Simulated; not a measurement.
{"property": "binding of a point defect to a dislocation", "host": "SiC", "host_structure": "4H", "dislocation": "basal 90° Shockley partial", "burgers_vector": "1/3⟨1-100⟩, 1.78 Å long", "line": "⟨11-20⟩", "glide_plane": "(0001)", "core": "Si core", "form": "glide set, with the double-period reconstruction", "defect": "Al in place of Si", "series": ["Substitutes for Si, and its vacancy, at the basal 90° Shockley partial (Si core; double period) in 4H-SiC, by defect", "Al in place of Si at the dislocations of 4H-SiC, by dislocation"], "definition": "The defect's energy in the perfect crystal less that at its best place found at the core, each over the same cell without it, so that a positive value means attraction. The defect is defined by the atoms added and removed, and may take any shape. The main value has the Fermi level at the middle of each method's own gap, and on each side the charge that HSE06 makes stable there, among those found. The cores' own bands keep their filling.", "cell": "A periodic cell of 896 atoms, 12.3 Å long along the line, has two straight dislocations of opposite sign, joined by a ribbon of single Shockley stacking fault. Each lies 19 Å from the nearest other, and the cell was strained to cancel its mean stress, except along the line. The two cores are chemically unlike. One dislocation takes the defect.", "method": "Plane-wave PAW DFT in our DFT code, at 0 K, with no vibrations or spin–orbit coupling. Every run has a cutoff of 330 eV (the middle of its fade, and below the program's default for many elements) and Gaussian smearing of 0.01 eV. r²SCAN relaxed the structures, at its own lattice. The values in HSE06 and a dielectric-dependent r²SCAN hybrid (15.1% exact exchange, which is 1/ε∞ in r²SCAN) are single points on those. Each supercell's energy follows our DFT code's search for lower electronic states, magnetic ones included. The reference is a perfect supercell of 896 atoms with the same length along the line. Forces are under 0.02 eV/Å, at the k-point (¼, ¼, ¼). Charged cells have Kumagai and Oba's correction, with r²SCAN's static permittivity (a mean of 10.0), and the two cells are aligned by the potential at the atoms farthest from the cores. A charge counts only where our own test finds its carriers bound to the defect, and not spread through the cell or along a core. A carrier that only a hybrid's own relaxation would trap is missed.", "search": "At the core the learned potential PET-MAD made 64 relaxations, from unlike sites and from random leaps. At each charge of the main search another learned potential relaxed 42 starts. DFT relaxed 26 structures: the lowest of those and some sites picked for their strain or bonding, and at other charges its own lowest and some with a bond opened. The perfect crystal was searched likewise, with 6 in DFT.", "known_errors": "This kind of calculation missed its small check against measurements. In Si, r²SCAN binds neutral O 44% and neutral B 90% more strongly than measured, and neutral Au 53% more weakly, though measurements average over sites. A weaker check of sites, mostly against images of nitride alloys, passed with 9 of 10: in eight cases in GaN, AlN and diamond (four from one experiment) r²SCAN puts the solute on the observed side of the core, as its size alone would, and in GaN it picks the dislocation that gathers more Al, but not the one that gathers more Mg. Binding energies in other hosts, and the charge levels, are unchecked. In 15 repeats, a cell with 1.8 times the atoms changed r²SCAN's binding by 0.025 eV (3%) on average, and by up to 0.08 eV (20%) for a charged dopant in GaAs. In 5, a longer line changed it by 0.016 eV (1%) on average. In 29 random cases, two searches from different seeds, one twice as wide and neither with exchanges of atoms, gave main values within 0.05 eV in 25. For a vacancy and an interstitial in SiC they differed by 0.6 and 0.7 eV (19 and 66%). In 6 cases the energy at some charge differed by over 0.1 eV, so the other charges and the levels are less sure. On 67 bindings in 14 semiconductors, r²SCAN in VASP differed by 0.024 eV (2%) on average, and at most by 0.18 eV (43%), for Cu in InP. That leaves out five in which VASP ended in another spin state, and those in which it gave no value. In 58 tests of r²SCAN, PBEsol and RPBE on small cells, these settings gave forces within 0.5% of those at 600 eV with the default cores.", "charge": {"at_the_core": -1, "in_the_perfect_crystal": -1}, "binding_energy_eV": {"r²SCAN": 0.57, "HSE06": 0.59, "dielectric-dependent r²SCAN hybrid": 0.59}, "agreement": "All find attraction. They span 0.02 eV, or 3% of their mean size.", "by_charge": {"+3": {"r²SCAN at the core": "3 C at 1.89–1.93 Å, 0.0 μB, but not stable while the clean core is neutral, so the core itself may hold these carriers", "r²SCAN in the perfect crystal": "not calculated"}, "+2": {"r²SCAN at the core": "3 C at 1.89–1.92 Å, 1.0 μB, but not stable while the clean core is neutral, so the core itself may hold these carriers", "r²SCAN in the perfect crystal": "not calculated"}, "+1": {"r²SCAN at the core": "3 C at 1.90–1.92 Å, 0.0 μB", "r²SCAN in the perfect crystal": "leaves holes in a band"}, "0": {"r²SCAN at the core": "3 C at 1.93–1.95 Å, 1.0 μB", "r²SCAN in the perfect crystal": "leaves holes in a band"}, "−1": {"r²SCAN at the core": "4 C at 2.02–2.06 Å, 0.0 μB", "r²SCAN in the perfect crystal": "4 C at 1.97–1.98 Å, 0.0 μB", "binding_eV": {"r²SCAN": 0.57, "HSE06": 0.59}}}, "charge_levels": {"about": "Transitions between the charges that count, in eV above the perfect crystal's valence edge, so with no shallow, hydrogen-like ones. HSE06 has only the charges that r²SCAN makes stable, or nearly so, in or near its gap, at the core or in the crystal. The core's are given only within the window in which the clean core stays neutral, as judged by the clean array's bands and by opening a bond to trap two carriers.", "r²SCAN": {"crystal's_gap": 2.61, "in_the_perfect_crystal": "none found", "window": [0.48, 2.4], "at_the_core": {"+1/−1": 0.84}, "binding_eV_with_the_Fermi_level_at_the_window's_ends": [1.28, 0.57]}, "HSE06": {"crystal's_gap": 3.14, "in_the_perfect_crystal": "none found", "window": [0.6, 2.91], "at_the_core": {"+1/−1": 1.2}, "binding_eV_with_the_Fermi_level_at_the_window's_ends": [1.8, 0.59]}}, "by_place": {"about": "r²SCAN's binding at each unlike place that it relaxed, with the charge −1 there and in the perfect crystal. The crystal has hexagonal and cubic sites, and the reference is the lower, so a place of the other sort includes their difference.", "columns": ["x from the core's middle (Å)", "y", "the clean site's volume (% over the crystal's)", "nearest atoms", "binding (eV)"], "rows": [[0.2, -2.0, 8.1, "4 C at 2.02–2.06 Å", 0.57], [-0.1, -2.0, 6.8, "4 C at 1.98–2.12 Å", 0.44], [-2.8, -2.0, 3.4, "4 C at 1.97–2.09 Å", 0.36], [5.4, 10.5, 0.2, "4 C at 1.97 Å", -0.07, "between the dislocations"], [-0.3, 0.6, 11.0, "3 C + 1 Si at 1.95–2.40 Å", -0.17], [0.3, 0.6, 11.1, "3 C + 1 Si at 1.94–2.40 Å", -0.27], [1.8, 3.1, -5.3, "4 C at 1.94–1.96 Å", -0.27], [-2.3, 0.5, 14.5, "4 C at 1.94–2.01 Å", -0.41]]}, "structures_in_r²SCAN": {"about": "Of the main states. Atoms are given in Å from the guest, with z along the line, and at the core y normal to (0001). The crystal's nearest neighbours are 1.89 Å apart. A Löwdin charge depends on its basis, and suits only a comparison of the two places.", "clean_core": {"period_ang": 6.16, "in_6.16_ang_of_line": {"rings_of_3_4_5_or_7_atoms": {"5": 4, "7": 8}, "atoms_without_their_four_usual_neighbours": {"Si bonded to 3 C and 1 Si": 4}}, "shortest_and_longest_bonds_ang": {"Si–C": [1.83, 2.04], "Si–Si": [2.33, 2.33]}, "least_and_greatest_bond_angle_deg": [94, 134]}, "at_the_core": {"ang_from_the_core's_middle": 2.0, "side": "away from the extra half-plane (stretched)", "clean_site's_Voronoi_volume_percent_over_the_crystal's": 8.1, "clean_site's_neighbours": {"C": 4}, "electron's_potential_energy_at_the_clean_site_over_the_far_atoms'_eV": -0.38, "nearest_atoms": "4 C at 2.02–2.06 Å", "ang_off_its_site": 0.02, "host_atoms_that_moved_over_0.3_bonds": 0, "Lowdin_charge_e": 0.83, "moment_added_to_the_cell_muB": 0.0, "charge_correction_eV": 0.07, "atoms": ["Al 0.00 0.00 0.00", "C 1.90 -0.67 -0.08", "C 0.55 1.94 0.14", "C -1.15 -0.62 1.54", "C -1.16 -0.62 -1.58", "Si -0.46 2.64 -1.22", "Si -0.30 0.03 3.06", "Si 1.75 -2.53 -0.07", "Si -1.04 -2.50 1.48", "Si -0.30 0.03 -3.08", "Si 2.77 -0.01 1.45", "Si -1.05 -2.50 -1.58", "C -0.10 -3.15 -0.06", "Si 2.74 -0.01 -1.62", "Si 0.24 2.68 1.83", "Si -2.97 -0.03 1.45"]}, "in_the_perfect_crystal": {"nearest_atoms": "4 C at 1.97–1.98 Å", "ang_off_its_site": 0.0, "host_atoms_that_moved_over_0.3_bonds": 0, "Lowdin_charge_e": 0.83, "moment_added_to_the_cell_muB": 0.0, "charge_correction_eV": 0.07, "atoms": ["Al 0.00 0.00 0.00", "C -0.93 -0.66 1.61", "C -0.93 -0.66 -1.61", "C 1.86 -0.66 0.00", "C 0.00 1.98 0.00", "Si -0.02 -0.01 -3.07", "Si -0.02 -0.01 3.07", "Si 2.67 -0.01 -1.53", "Si -2.66 -0.01 -1.55", "Si 2.67 -0.01 1.53", "Si -2.66 -0.01 1.55", "Si 1.76 2.52 0.00", "Si -0.88 2.52 -1.53", "Si -0.88 2.52 1.53", "Si 1.79 -2.51 0.00", "Si -0.90 -2.51 -1.55", "Si -0.90 -2.51 1.55"]}}, "run_times": ["r²SCAN relaxation of the host alone in the dipole's cell, with a search for lower electronic states, in our DFT code (896 atoms): 516 s on 32 vCPUs (AMD EPYC).", "a search of a defect's sites and shapes, with the learned potential PET-MAD, 2 runs (896 atoms): 149 to 206 s each on 16 vCPUs (Intel Xeon).", "r²SCAN relaxation of the defect in the dipole's cell, with a search for lower electronic states, in our DFT code, 23 runs (896 atoms): 622 to 3,597 s each on 32 vCPUs (AMD EPYC, Intel Xeon).", "relaxations with a learned potential, and not DFT, 8 runs (896 atoms): 6 to 19 s each on one shared H100.", "r²SCAN relaxation of the defect in the dipole's cell, with a search for lower electronic states, in our DFT code, 3 runs (896 atoms): 39 to 107 s each on one H100.", "r²SCAN relaxation of the host after the guest has left, in the dipole's cell, with a search for lower electronic states, in our DFT code (896 atoms): 39 s on one H100.", "HSE06 single point of the defect in the dipole's cell, with a search for lower electronic states, in our DFT code, 3 runs (896 atoms): 61 to 65 s each on one H100.", "HSE06 single point of the host alone in the dipole's cell, with a search for lower electronic states, in our DFT code (896 atoms): 58 s on one H200.", "HSE06 single point of the defect in the dipole's cell, with a search for lower electronic states, in our DFT code (896 atoms): 56 s on one H200.", "r²SCAN relaxation of carriers that the clean core traps, in the dipole's cell, with a search for lower electronic states, in our DFT code, 2 runs (896 atoms): 600 to 648 s each on 32 vCPUs (AMD EPYC).", "HSE06 single point of carriers that the clean core traps, in the dipole's cell, with a search for lower electronic states, in our DFT code (896 atoms): 62 s on one H200.", "dielectric-dependent r²SCAN hybrid single point of the defect in the dipole's cell, with a search for lower electronic states, in our DFT code (896 atoms): 87 s on one H100.", "dielectric-dependent r²SCAN hybrid single point of the host alone in the dipole's cell, with a search for lower electronic states, in our DFT code (896 atoms): 86 s on one H100.", "r²SCAN relaxation of the host alone in the perfect supercell, with a search for lower electronic states, in our DFT code (896 atoms): 455 s on 32 vCPUs (AMD EPYC).", "r²SCAN relaxation of the defect in the perfect supercell, with a search for lower electronic states, in our DFT code, 6 runs (896 atoms): 546 to 1,574 s each on 32 vCPUs (AMD EPYC, Intel Xeon).", "HSE06 single point of the defect in the perfect supercell, with a search for lower electronic states, in our DFT code (896 atoms): 64 s on one H200.", "HSE06 single point of the host alone in the perfect supercell, with a search for lower electronic states, in our DFT code (896 atoms): 61 s on one H200.", "dielectric-dependent r²SCAN hybrid single point of the defect in the perfect supercell, with a search for lower electronic states, in our DFT code (896 atoms): 81 s on one H200.", "dielectric-dependent r²SCAN hybrid single point of the host alone in the perfect supercell, with a search for lower electronic states, in our DFT code (896 atoms): 88 s on one H100."]}